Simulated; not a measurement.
{"formula": "LaCu2O4", "space_group": "C2/c", "property": "surface energy and band edges", "of": {"face": "(1 1 -1)", "terminations": ["half a plane of O, with O at 0.53 Å and O at 0.74 Å beneath it as cut", "half a plane of O, with O at 0.83 Å and 3 Cu at 1.01 Å beneath it as cut"]}, "method": {"name": "r²SCAN on a slab, with HSE06 for the band edges that are marked so", "program": "dft"}, "notes": ["The cut leaves half of one plane on each side, and a face that ends in a whole plane can have very different values.", "The cut breaks 8.9 Cu–O (1.85 to 1.94 Å) and 8.9 La–O (2.50 to 2.53 Å) bonds per nm², for the two new faces together.", "The slab's two sides differ, so its energy and stress are their means, and any pair of numbers is in the order of the terminations.", "The slab is bare and stoichiometric. A learned potential (PET-OMat) chose its cut and starting positions, from which r²SCAN relaxed it, with its middle held.", "The remaining notes are on the crystal's structure and ground state.", "r²SCAN can choose the wrong magnetic order, or give one to a crystal that really has none."], "caution": "Some of these results are doubtful; see the notes after them.", "values": {"mean_surface_energy_J_per_m2": null, "ionisation_energy_eV": null, "electron_affinity_eV": null}, "structure": {"cell": {"a": 8.201, "b": 9.746, "c": 5.843, "beta": 133.87}, "sites": [["La", "4e", 0, 0.3754, 0.25], ["Cu", "4a", 0, 0, 0], ["Cu", "4c", 0.25, 0.25, 0], ["O", "8f", 0.1504, 0.1757, 0.1761], ["O", "8f", 0.2261, 0.4221, 0.1117]], "relaxed_in": "r²SCAN", "starting_structure": "a calculated one from the Materials Project", "slab": {"atoms": 112, "thickness_A": 20.0, "surface_cell": {"a": 6.37, "b": 10.6, "gamma": 95.5}}}, "ground_state": {"method": "r²SCAN", "program": "dft", "energy_above_hull_meV_per_atom": 0, "magnetic_order": "antiferromagnetic", "kind_of_order_is_decided_in_this_method": false}, "notes_on_the_results": {"notes": ["The slab, or the cell that it's set against, may not have kept the crystal's state of spins and orbitals. So its figures are unreliable, and none is given as a value.", "The remaining notes are on the crystal's structure and ground state.", "The magnetic order is undecided, since the lowest states are too close to rank with confidence.", "Without a U, the gap in r²SCAN of a compound with moments on an open d shell can be several times too narrow."], "on_the_method": {"known_error": "None applies, since it gives no value."}}, "run_times": {"this_property": ["The learned potential PET-OMat, first guess at the structure, which DFT may not use (14 atoms): 14 s on 4 vCPUs (Intel Xeon).", "The learned potential PET-OMat, screening and relaxations of candidate slabs, 3 runs (at most 96 atoms): from 2.2 min (1 face) to 6.6 min (13 faces) on 16 vCPUs (AMD EPYC), summing to 12 min.", "r²SCAN single point, 21 runs (spin-polarised): from 13 s (14 atoms, 175 k-points) to 18 min (56 atoms, 90 k-points, cell with vacuum) on 16 vCPUs, summing to 1.7 h.", "r²SCAN single point, 3 runs (112 atoms, 54 k-points, spin-polarised, cell with vacuum): 18 to 26 min each on 32 vCPUs (Intel Xeon), summing to 63 min.", "r²SCAN single point (14 atoms, 210 k-points, spin-polarised): 68 s on 4 vCPUs (Intel Xeon).", "r²SCAN single point (56 atoms, 15 k-points, spin-polarised, cell with vacuum): 2.5 min on 16 vCPUs (AMD EPYC).", "r²SCAN single point (14 atoms, 1,170 k-points, spin-polarised): 6 s on one H100 GPU.", "r²SCAN relaxation in a fixed cell (56 atoms, 12 k-points, spin-polarised, cell with vacuum, 6 steps): 2.3 min on 16 vCPUs (AMD EPYC).", "r²SCAN relaxation in a fixed cell, 5 runs (spin-polarised, cell with vacuum): from 4.8 min (84 atoms, 12 k-points, 7 steps) to 14 min (84 atoms, 24 k-points, 8 steps) on 16 vCPUs, summing to 41 min.", "r²SCAN relaxation in a fixed cell (112 atoms, 24 k-points, spin-polarised, cell with vacuum, 6 steps): 11 min on 32 vCPUs (Intel Xeon).", "r²SCAN single point with band energies, 3 runs (spin-polarised): from 15 s (14 atoms, 5×5×5 k-mesh, bands at 1 k-point) to 5.3 min (112 atoms, 15 k-points, bands at 17 k-points, cell with vacuum) on 16 vCPUs, summing to 9.6 min.", "r²SCAN single point with band energies (14 atoms, 48 k-points, bands at 1 k-point, spin-polarised): 24 s on 4 vCPUs (Intel Xeon).", "HSE06 single point with band energies (14 atoms, 48 k-points, bands at 1 k-point, spin-polarised): 73 s on 16 vCPUs (Intel Xeon).", "HSE06 single point, 2 runs (6 k-points, spin-polarised, cell with vacuum): 3.5 min (56 atoms) and 41 min (84 atoms) on 16 vCPUs.", "HSE06 single point (84 atoms, 8 k-points, spin-polarised, cell with vacuum): 26 min on 32 vCPUs (Intel Xeon).", "Together these used 110 vCPU-hours and 6 s of an H100.", "These runs were for 5 cuts of its faces together."]}}